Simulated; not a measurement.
{"formula": "BaAgB9O15", "space_group": "R3c", "property": "spin–orbit splittings at the band edges", "method": {"name": "r²SCAN with spin–orbit coupling", "program": "dft", "known_error": "In our tests on 11 semiconductors with no atom heavier than tellurium, r²SCAN's split-off energies were typically 5% under the measured ones (in Carrier and Wei, arXiv:cond-mat/0403409), while its gaps are usually too narrow, and its spin splittings have had only one test against measurement (Sakano et al., arXiv:1205.3005)."}, "notes": ["The bands, and so the gap, were made self-consistent with spin–orbit coupling, with no atom moved.", "The remaining notes are on the crystal's structure and ground state.", "r²SCAN puts Cu's and Ag's filled d levels too high, so such a compound's gap is typically 0.8 to 1.5 eV too narrow, and can close."], "values": {"r²SCAN_gap_without_the_coupling_eV": 4.4, "r²SCAN_gap_with_the_coupling_eV": 4.3, "valence_top_at": "Γ", "conduction_bottom_at": "Γ", "valence_spin_splitting_meV": 0, "valence_spin_splitting_coefficient_α_eV_Å": "under 0.05", "conduction_spin_splitting_meV": 0, "conduction_spin_splitting_coefficient_α_eV_Å": "under 0.05"}, "structure": {"cell": {"a": 11.238, "c": 17.462}, "sites": [["Ag", "6a", 0, 0, 0.009], ["Ba", "6a", 0, 0, 0.2153], ["B", "18b", 0.0539, 0.4504, 0.0374], ["B", "18b", 0.1075, 0.3351, 0.7636], ["B", "18b", 0.1188, 0.3804, 0.1528], ["O", "18b", 0.0082, 0.2522, 0.1481], ["O", "18b", 0.0866, 0.4097, 0.3804], ["O", "18b", 0.094, 0.5353, 0.976], ["O", "18b", 0.1507, 0.4744, 0.0936], ["O", "18b", 0.2041, 0.4272, 0.2143]], "relaxed_in": "r²SCAN", "starting_structure": "a guess, made by putting other elements into another crystal's structure, and relaxing or resizing it with learned potentials"}, "ground_state": {"method": "r²SCAN", "program": "dft", "energy_above_hull_meV_per_atom": 0, "magnetic_order": "none"}, "notes_on_the_results": {"notes": ["Without the coupling, neither edge is a threefold level that lies clear of the other bands, so no split-off energy is given.", "Spins at the valence edge: the band's two branches lie within 1 meV of each other. Near Γ they have no splitting that is linear in k, or one with a coefficient under 0.05 eV Å. The fit gives about 0.021, which is too small to be resolved here.", "Spins at the conduction edge: the band's two branches lie within 1 meV of each other. Near Γ they have no splitting that is linear in k, or one with a coefficient under 0.05 eV Å. The fit gives about 0.009, which is too small to be resolved here."]}, "run_times": {"this_property": ["r²SCAN+SOC single point with band energies (52 atoms, 3×3×3 k-mesh, with a search for the band edges over many further k-points): 2.5 min on 16 vCPUs (AMD EPYC)."]}}